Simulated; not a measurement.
{"pair": "Sr–Sb", "atomic_numbers": [38, 51], "series": ["Short-range repulsion between Sr and another atom", "Short-range repulsion between Sb and another atom"], "about": "The energy of two neutral atoms as they're pushed together, over that of the separate atoms in the same method. It sets how an ion scatters and slows in plasma etching, sputtering and implantation. Each value is that of the lowest electronic state found with the nuclei at rest. A real collision can be too fast to stay in that state, and can eject electrons, and in a solid the neighbours change the last few eV.", "method": "All-electron calculations in PySCF, spin-unrestricted, with scalar relativity (spin-free X2C), Gaussian nuclei, density fitting and no spin–orbit coupling. The basis is Dyall's uncontracted all-electron triple-zeta one, to which we added even-tempered diffuse functions, and d and f functions in its gaps. It has no counterpoise correction. Of the functionals, r²SCAN is the main one, and only ωB97M-V has a term for dispersion.", "search": "At each distance r²SCAN searched the spins and the numbers of filled σ, π, δ and φ orbitals, in the like double-zeta basis, with real orbitals and the symmetry C2v. It moved one electron at a time, tried the neighbouring distances' configurations and orbitals, and tried opposite spins on the two atoms. The other methods ranked up to twelve of its configurations within 2 eV of its lowest, in that basis. Its own lowest few and each of theirs were then run in the triple-zeta basis, where each method gives its lowest. They all start from r²SCAN's orbitals, so they can miss a state that it puts higher or lacks, as where Hartree–Fock would part the two spins further, or slide into another of the same symmetry. No solution's stability was tested, so one may be a saddle point, and too high. For each free atom, up to eight within 2 eV were run in every method. A d-block atom was also run from every high-spin filling of its s and d orbitals, and of their hybrids. Under about 100 eV, Hartree–Fock then made a like search of its own for the pair, and gives the lower of its two results. MP2 and CCSD(T) weren't run on that search's states.", "correlated_methods": "CCSD(T) is unrestricted MP2 in the triple-zeta basis, plus the difference between CCSD(T) and MP2 in the double-zeta one, without its highest empty orbitals. For the pair it's the lowest over the configurations that are lowest in r²SCAN, ωB97M-V or MP2. A run with an amplitude over 0.6 has broken down, and isn't counted, for the pair or for an atom. CCSD(T) also needs the same Hartree–Fock determinant in both bases. So under 100 eV it isn't given where a jump in the difference between their MP2 correlation energies suggests otherwise, as at about 0.2% of points. MP2 and CCSD(T) correlate the outer 25 of the 89 electrons, and are given only at distances where a gap still lies between those and the rest. In MP2 tests of four heavy pairs that freeze shallow shells, that raised the repulsion by up to 4% at 20 to 110 eV, and by up to 16% at a few eV.", "formulas": "ZBL, Kr–C and Molière aren't calculations of this pair. They're the general screened Coulomb formulas that simulators of sputtering and implantation use, with the last two on Firsov's screening length, as in SDTrimSP's manual (Mutzke et al., report IPP 2019-02).", "numerical_checks": "A sample of 89 pairs was searched again, about twice as widely. Atoms with open d shells are the hardest to search, and there is one such atom in 39 of those pairs, and two in 14. Of the sample's 1845 distances, the second search was over 0.05 eV lower at 5 (at worst by 0.08 eV, for Mg–La at 2.2 Å, or 4% of its energy of 2.11 eV), and the first at 4 (at worst by 0.12 eV, for Br–Zr at 2 Å, or 7.1% of its energy of -1.67 eV). At 24 test geometries of 12 pairs, a much finer grid, exact integrals on the same density, and dropping fewer nearly dependent functions each moved r²SCAN's repulsion by at most 0.004 eV, and at most 0.7%.", "lab_check": "This sort of pair hasn't been checked against measurements, which we have only for pairs of noble gases. Pairs of noble gases missed our check against 26 curves of 14 pairs, which were fitted to the scattering of fast beams between 1954 and 1974, and mostly come from one review (Leonas, Sov. Phys. Usp. 15, 266 (1973)). At the middles of those curves, from 0.4 to 78 eV, r²SCAN's closest approach is off by a mean 5.4% (the mark was 5%, the signed mean is +3.7% and the worst 13%), CCSD(T)'s by 5.4% and the ZBL formula's by 9.7%. In its changes between pairs, of a mean 0.61 Å, r²SCAN is off by 21% (the mark was a third), with the right sign in 219 of the 222 over 0.1 Å.", "doubts": ["Some of these results are doubtful; see the notes after them."], "free_atoms_in_r²SCAN": {"Sr": {"spin": 0, "highest_filled_level_eV": -3.58}, "Sb": {"spin": 3, "highest_filled_level_eV": -5.83}}, "energies_eV": [{"distance_Å": 0.3, "r²SCAN": 11333.7, "LDA": 11305.8, "PBE0": 11326.8, "ωB97M-V": 11333.8, "Hartree–Fock": 11347.9, "ZBL": 11664.9, "Kr–C": 11033.7, "Molière": 11755.1}, {"distance_Å": 0.35, "r²SCAN": 7776.1, "LDA": 7752.7, "PBE0": 7771.8, "ωB97M-V": 7777.6, "Hartree–Fock": 7794.8, "ZBL": 7802.1, "Kr–C": 7364.9, "Molière": 8213.7}, {"distance_Å": 0.4, "r²SCAN": 5382.2, "LDA": 5363.1, "PBE0": 5378.7, "ωB97M-V": 5383.3, "Hartree–Fock": 5397.4, "MP2": 5392.0, "CCSD(T)": 5392.7, "ZBL": 5402.0, "Kr–C": 5077.0, "Molière": 5917.3}, {"distance_Å": 0.45, "r²SCAN": 3820.4, "LDA": 3804.6, "PBE0": 3818.0, "ωB97M-V": 3821.5, "Hartree–Fock": 3835.0, "MP2": 3828.2, "CCSD(T)": 3829.1, "ZBL": 3844.9, "Kr–C": 3592.0, "Molière": 4356.7}, {"distance_Å": 0.5, "r²SCAN": 2809.2, "LDA": 2796.1, "PBE0": 2807.2, "ωB97M-V": 2810.5, "Hartree–Fock": 2821.2, "MP2": 2815.9, "CCSD(T)": 2816.5, "ZBL": 2798.8, "Kr–C": 2596.7, "Molière": 3259.3}, {"distance_Å": 0.6, "r²SCAN": 1629.9, "LDA": 1619.9, "PBE0": 1628.4, "ωB97M-V": 1631.4, "Hartree–Fock": 1640.4, "MP2": 1634.4, "CCSD(T)": 1635.3, "ZBL": 1562.7, "Kr–C": 1429.2, "Molière": 1886.9}, {"distance_Å": 0.7, "r²SCAN": 980.7, "LDA": 972.6, "PBE0": 979.7, "ωB97M-V": 982.0, "Hartree–Fock": 990.4, "MP2": 984.2, "CCSD(T)": 985.3, "ZBL": 919.6, "Kr–C": 829.4, "Molière": 1127.1}, {"distance_Å": 0.8, "r²SCAN": 592.7, "LDA": 586.5, "PBE0": 591.9, "ωB97M-V": 593.8, "Hartree–Fock": 600.2, "MP2": 594.7, "CCSD(T)": 595.7, "ZBL": 562.7, "Kr–C": 500.3, "Molière": 688.0}, {"distance_Å": 0.9, "r²SCAN": 370.1, "LDA": 365.4, "PBE0": 369.7, "ωB97M-V": 371.2, "Hartree–Fock": 376.3, "MP2": 371.3, "CCSD(T)": 372.3, "ZBL": 355.1, "Kr–C": 310.5, "Molière": 426.8}, {"distance_Å": 1.0, "r²SCAN": 241.3, "LDA": 237.5, "PBE0": 241.0, "ωB97M-V": 242.3, "Hartree–Fock": 246.8, "MP2": 242.2, "CCSD(T)": 243.1, "ZBL": 229.8, "Kr–C": 196.8, "Molière": 268.1}, {"distance_Å": 1.1, "r²SCAN": 162.7, "LDA": 159.5, "PBE0": 162.6, "ωB97M-V": 163.6, "Hartree–Fock": 167.9, "MP2": 163.5, "CCSD(T)": 164.4, "ZBL": 152.1, "Kr–C": 126.8, "Molière": 170.1}, {"distance_Å": 1.2, "r²SCAN": 112.0, "LDA": 109.1, "PBE0": 111.9, "ωB97M-V": 112.8, "Hartree–Fock": 116.9, "MP2": 112.7, "CCSD(T)": 113.6, "ZBL": 102.7, "Kr–C": 82.65, "Molière": 108.8}, {"distance_Å": 1.3, "r²SCAN": 77.74, "LDA": 75.04, "PBE0": 77.69, "ωB97M-V": 78.44, "Hartree–Fock": 82.05, "MP2": 78.18, "CCSD(T)": 78.98, "ZBL": 70.54, "Kr–C": 54.41, "Molière": 70.12}, {"distance_Å": 1.4, "r²SCAN": 53.75, "LDA": 51.38, "PBE0": 53.73, "ωB97M-V": 54.4, "Hartree–Fock": 57.75, "MP2": 54.23, "CCSD(T)": 54.94, "ZBL": 49.27, "Kr–C": 36.09, "Molière": 45.44}, {"distance_Å": 1.5, "r²SCAN": 37.14, "LDA": 35.09, "PBE0": 37.18, "ωB97M-V": 37.76, "Hartree–Fock": 40.84, "MP2": 37.67, "CCSD(T)": 38.28, "ZBL": 34.94, "Kr–C": 24.09, "Molière": 29.6}, {"distance_Å": 1.6, "r²SCAN": 25.68, "LDA": 23.9, "PBE0": 25.76, "ωB97M-V": 26.28, "Hartree–Fock": 29.09, "MP2": 26.25, "CCSD(T)": 26.76, "ZBL": 25.11, "Kr–C": 16.16, "Molière": 19.37}, {"distance_Å": 1.8, "r²SCAN": 12.22, "LDA": 10.88, "PBE0": 12.38, "ωB97M-V": 12.81, "Hartree–Fock": 15.22, "MP2": 12.89, "CCSD(T)": 13.25, "ZBL": 13.44, "Kr–C": 7.367, "Molière": 8.389}, {"distance_Å": 2.0, "r²SCAN": 5.404, "LDA": 4.411, "PBE0": 5.648, "ωB97M-V": 6.061, "Hartree–Fock": 8.294, "MP2": 6.248, "CCSD(T)": 6.515, "ZBL": 7.482, "Kr–C": 3.403, "Molière": 3.678}, {"distance_Å": 2.2, "r²SCAN": 1.883, "LDA": 1.117, "PBE0": 2.148, "ωB97M-V": 2.522, "Hartree–Fock": 4.573, "MP2": 2.731, "CCSD(T)": 2.938, "ZBL": 4.294, "Kr–C": 1.588, "Molière": 1.629}, {"distance_Å": 2.4, "r²SCAN": 0.176, "LDA": -0.428, "PBE0": 0.447, "ωB97M-V": 0.776, "Hartree–Fock": 2.566, "MP2": 1.074, "CCSD(T)": 1.161, "ZBL": 2.523, "Kr–C": 0.748, "Molière": 0.728}, {"distance_Å": 2.6, "r²SCAN": -0.755, "LDA": -1.334, "PBE0": -0.537, "ωB97M-V": -0.199, "Hartree–Fock": 1.187, "MP2": 0.002, "CCSD(T)": -0.011, "ZBL": 1.509, "Kr–C": 0.354, "Molière": 0.327}, {"distance_Å": 2.8, "r²SCAN": -1.224, "LDA": -1.708, "PBE0": -0.995, "ωB97M-V": -0.658, "Hartree–Fock": 0.225, "MP2": -0.219, "CCSD(T)": -0.406, "ZBL": 0.914, "Kr–C": 0.169, "Molière": 0.148}], "closest_approach": {"about": "The turning point of a head-on collision with that energy in the centre-of-mass frame, by interpolating each method's energies.", "values": [{"energy_eV": 1, "distance_Å": {"r²SCAN": 2.287, "LDA": 2.211, "PBE0": 2.321, "ωB97M-V": 2.367, "Hartree–Fock": 2.63, "MP2": 2.41, "CCSD(T)": 2.422, "ZBL": 2.764, "Kr–C": 2.323, "Molière": 2.321}, "formulas'_errors_in_%_of_r²SCAN's_distance": {"ZBL": 20.8, "Kr–C": 1.5, "Molière": 1.5}, "of_the_methods_but_Hartree–Fock": {"spread_in_%_of_r²SCAN's_distance": 9.2, "against_ZBL": "all stop the atoms closer together"}}, {"energy_eV": 3, "distance_Å": {"r²SCAN": 2.12, "LDA": 2.069, "PBE0": 2.136, "ωB97M-V": 2.163, "Hartree–Fock": 2.35, "MP2": 2.178, "CCSD(T)": 2.195, "ZBL": 2.334, "Kr–C": 2.033, "Molière": 2.05}, "formulas'_errors_in_%_of_r²SCAN's_distance": {"ZBL": 10.1, "Kr–C": -4.1, "Molière": -3.3}, "of_the_methods_but_Hartree–Fock": {"spread_in_%_of_r²SCAN's_distance": 5.9, "against_ZBL": "all stop the atoms closer together"}}, {"energy_eV": 10, "distance_Å": {"r²SCAN": 1.852, "LDA": 1.82, "PBE0": 1.857, "ωB97M-V": 1.868, "Hartree–Fock": 1.938, "MP2": 1.872, "CCSD(T)": 1.881, "ZBL": 1.899, "Kr–C": 1.722, "Molière": 1.758}, "formulas'_errors_in_%_of_r²SCAN's_distance": {"ZBL": 2.6, "Kr–C": -7.0, "Molière": -5.1}, "of_the_methods_but_Hartree–Fock": {"spread_in_%_of_r²SCAN's_distance": 3.2, "against_ZBL": "all stop the atoms closer together"}}, {"energy_eV": 30, "distance_Å": {"r²SCAN": 1.558, "LDA": 1.541, "PBE0": 1.558, "ωB97M-V": 1.563, "Hartree–Fock": 1.591, "MP2": 1.563, "CCSD(T)": 1.568, "ZBL": 1.546, "Kr–C": 1.446, "Molière": 1.497}, "formulas'_errors_in_%_of_r²SCAN's_distance": {"ZBL": -0.8, "Kr–C": -7.2, "Molière": -3.9}, "of_the_methods_but_Hartree–Fock": {"spread_in_%_of_r²SCAN's_distance": 1.7, "against_ZBL": "they disagree on the sign"}}, {"energy_eV": 100, "distance_Å": {"r²SCAN": 1.231, "LDA": 1.223, "PBE0": 1.231, "ωB97M-V": 1.233, "Hartree–Fock": 1.244, "MP2": 1.233, "CCSD(T)": 1.235, "ZBL": 1.207, "Kr–C": 1.155, "Molière": 1.219}, "formulas'_errors_in_%_of_r²SCAN's_distance": {"ZBL": -1.9, "Kr–C": -6.2, "Molière": -1.0}, "of_the_methods_but_Hartree–Fock": {"spread_in_%_of_r²SCAN's_distance": 0.9, "against_ZBL": "all stop the atoms farther apart"}}, {"energy_eV": 300, "distance_Å": {"r²SCAN": 0.948, "LDA": 0.945, "PBE0": 0.948, "ωB97M-V": 0.949, "Hartree–Fock": 0.953, "MP2": 0.949, "CCSD(T)": 0.95, "ZBL": 0.938, "Kr–C": 0.907, "Molière": 0.976}, "formulas'_errors_in_%_of_r²SCAN's_distance": {"ZBL": -1.0, "Kr–C": -4.3, "Molière": 2.9}, "of_the_methods_but_Hartree–Fock": {"spread_in_%_of_r²SCAN's_distance": 0.5, "against_ZBL": "all stop the atoms farther apart"}}, {"energy_eV": 1000, "distance_Å": {"r²SCAN": 0.696, "LDA": 0.695, "PBE0": 0.696, "ωB97M-V": 0.696, "Hartree–Fock": 0.698, "MP2": 0.697, "CCSD(T)": 0.697, "ZBL": 0.684, "Kr–C": 0.665, "Molière": 0.724}, "formulas'_errors_in_%_of_r²SCAN's_distance": {"ZBL": -1.8, "Kr–C": -4.5, "Molière": 4.0}, "of_the_methods_but_Hartree–Fock": {"spread_in_%_of_r²SCAN's_distance": 0.4, "against_ZBL": "all stop the atoms farther apart"}}, {"energy_eV": 3000, "distance_Å": {"r²SCAN": 0.4889, "LDA": 0.4882, "PBE0": 0.4888, "ωB97M-V": 0.489, "Hartree–Fock": 0.4896, "MP2": 0.4893, "CCSD(T)": 0.4894, "ZBL": 0.4888, "Kr–C": 0.4774, "Molière": 0.515}, "formulas'_errors_in_%_of_r²SCAN's_distance": {"ZBL": 0.0, "Kr–C": -2.4, "Molière": 5.3}, "of_the_methods_but_Hartree–Fock": {"spread_in_%_of_r²SCAN's_distance": 0.2, "against_ZBL": "they disagree on the sign"}}]}, "momentum_transfer_cross_section": {"about": "The classical scattering integral of 1 − cos θ over the impact area, at that energy in the centre-of-mass frame, by our own quadrature. A calculated curve counts only where it's positive, so the pair's attraction is left out. The nuclear stopping is the energy that the moving atom loses to one at rest, integrated over the impact area, and so is that area times half its loss in a head-on collision. It's for the elements' mean masses, and leaves out electronic stopping.", "values": [{"energy_eV": 100, "area_Å²": {"r²SCAN": 5.56, "LDA": 5.48, "PBE0": 5.55, "ωB97M-V": 5.57, "Hartree–Fock": 5.67, "MP2": 5.56, "CCSD(T)": 5.59, "ZBL": 5.3, "Kr–C": 4.81, "Molière": 5.28}, "formulas'_errors_in_%_of_r²SCAN's_area": {"ZBL": -4.6, "Kr–C": -13.5, "Molière": -5.0}, "nuclear_stopping": {"Sr on Sb": {"energy_in_the_laboratory_eV": 172, "eV_Å²": {"r²SCAN": 465.0, "ZBL": 444.0}}, "Sb on Sr": {"energy_in_the_laboratory_eV": 239, "eV_Å²": {"r²SCAN": 647.0, "ZBL": 617.0}}}}, {"energy_eV": 300, "area_Å²": {"r²SCAN": 3.39, "LDA": 3.36, "PBE0": 3.39, "ωB97M-V": 3.39, "Hartree–Fock": 3.42, "MP2": 3.39, "CCSD(T)": 3.4, "ZBL": 3.27, "Kr–C": 3.05, "Molière": 3.48}, "formulas'_errors_in_%_of_r²SCAN's_area": {"ZBL": -3.4, "Kr–C": -9.9, "Molière": 2.6}, "nuclear_stopping": {"Sr on Sb": {"energy_in_the_laboratory_eV": 516, "eV_Å²": {"r²SCAN": 851.0, "ZBL": 822.0}}, "Sb on Sr": {"energy_in_the_laboratory_eV": 717, "eV_Å²": {"r²SCAN": 1180.0, "ZBL": 1140.0}}}}, {"energy_eV": 1000, "area_Å²": {"r²SCAN": 1.85, "LDA": 1.85, "PBE0": 1.85, "ωB97M-V": 1.86, "Hartree–Fock": 1.86, "MP2": 1.86, "CCSD(T)": 1.86, "ZBL": 1.8, "Kr–C": 1.7, "Molière": 2.0}, "formulas'_errors_in_%_of_r²SCAN's_area": {"ZBL": -2.9, "Kr–C": -8.4, "Molière": 8.1}, "nuclear_stopping": {"Sr on Sb": {"energy_in_the_laboratory_eV": 1720, "eV_Å²": {"r²SCAN": 1550.0, "ZBL": 1510.0}}, "Sb on Sr": {"energy_in_the_laboratory_eV": 2390, "eV_Å²": {"r²SCAN": 2160.0, "ZBL": 2090.0}}}}, {"energy_eV": 3000, "area_Å²": {"r²SCAN": 0.978, "LDA": 0.974, "PBE0": 0.977, "ωB97M-V": 0.978, "Hartree–Fock": 0.981, "MP2": 0.979, "CCSD(T)": 0.979, "ZBL": 0.958, "Kr–C": 0.912, "Molière": 1.08}, "formulas'_errors_in_%_of_r²SCAN's_area": {"ZBL": -2.0, "Kr–C": -6.8, "Molière": 10.2}, "nuclear_stopping": {"Sr on Sb": {"energy_in_the_laboratory_eV": 5159, "eV_Å²": {"r²SCAN": 2450.0, "ZBL": 2410.0}}, "Sb on Sr": {"energy_in_the_laboratory_eV": 7169, "eV_Å²": {"r²SCAN": 3410.0, "ZBL": 3340.0}}}}]}, "electronic_states": {"about": "In r²SCAN. The screening is the energy as a share of the bare nuclei's repulsion. The spin is the excess of electrons with one spin over those with the other, or 2S. Where S² is well over S(S + 1), the determinant mixes several spin states, and its spin needn't be the true ground state's. Other methods' spins are given where their lowest configuration's differs. A dipole is positive if the second atom's end is. The next configuration's energy is over the lowest's, and is given only where one that was run lies within 1 eV. It has to differ in its numbers of σ, π, δ or φ electrons, or of doubly filled orbitals.", "values": [{"distance_Å": 0.3, "screening": 0.122, "electrons": "33 σ, 38 π, 14 δ, 4 φ", "spin": 5, "S²": 8.75, "highest_filled_level_eV": -4.1, "dipole_D": -1.15, "spin_in_other_methods": {"LDA": 3, "PBE0": 3, "ωB97M-V": 3}, "next_configuration_eV": 0.04, "starts_tried": 28}, {"distance_Å": 0.35, "screening": 0.0975, "electrons": "32 σ, 38 π, 15 δ, 4 φ", "spin": 3, "S²": 3.77, "highest_filled_level_eV": -3.46, "dipole_D": -3.16, "spin_in_other_methods": {"Hartree–Fock": 5}, "next_configuration_eV": 0.21, "starts_tried": 24}, {"distance_Å": 0.4, "screening": 0.0771, "electrons": "35 σ, 36 π, 14 δ, 4 φ", "spin": 3, "S²": 3.75, "highest_filled_level_eV": -3.65, "dipole_D": 0.05, "next_configuration_eV": 0.53, "starts_tried": 27}, {"distance_Å": 0.45, "screening": 0.0616, "electrons": "36 σ, 36 π, 14 δ, 3 φ", "spin": 3, "S²": 3.76, "highest_filled_level_eV": -3.71, "dipole_D": 0.19, "spin_in_other_methods": {"Hartree–Fock": 5}, "next_configuration_eV": 0.34, "starts_tried": 26}, {"distance_Å": 0.5, "screening": 0.0503, "electrons": "36 σ, 37 π, 14 δ, 2 φ", "spin": 5, "S²": 8.76, "highest_filled_level_eV": -3.87, "dipole_D": -2.51, "next_configuration_eV": 0.58, "starts_tried": 24}, {"distance_Å": 0.6, "screening": 0.035, "electrons": "36 σ, 39 π, 14 δ", "spin": 3, "S²": 3.77, "highest_filled_level_eV": -3.69, "dipole_D": -3.66, "next_configuration_eV": 0.47, "starts_tried": 19}, {"distance_Å": 0.7, "screening": 0.0246, "electrons": "36 σ, 40 π, 13 δ", "spin": 1, "S²": 0.75, "highest_filled_level_eV": -4.16, "dipole_D": -4.48, "next_configuration_eV": 0.11, "starts_tried": 22}, {"distance_Å": 0.8, "screening": 0.017, "electrons": "36 σ, 40 π, 13 δ", "spin": 1, "S²": 0.75, "highest_filled_level_eV": -3.73, "dipole_D": -4.36, "next_configuration_eV": 0.72, "starts_tried": 16}, {"distance_Å": 0.9, "screening": 0.0119, "electrons": "36 σ, 40 π, 13 δ", "spin": 1, "S²": 0.75, "highest_filled_level_eV": -3.6, "dipole_D": -4.72, "starts_tried": 15}, {"distance_Å": 1.0, "screening": 0.00865, "electrons": "36 σ, 40 π, 13 δ", "spin": 1, "S²": 0.75, "highest_filled_level_eV": -3.45, "dipole_D": -5.18, "starts_tried": 14}, {"distance_Å": 1.1, "screening": 0.00641, "electrons": "36 σ, 40 π, 13 δ", "spin": 1, "S²": 0.75, "highest_filled_level_eV": -3.16, "dipole_D": -5.5, "starts_tried": 14}, {"distance_Å": 1.2, "screening": 0.00481, "electrons": "36 σ, 40 π, 13 δ", "spin": 1, "S²": 0.75, "highest_filled_level_eV": -2.77, "dipole_D": -5.61, "next_configuration_eV": 0.61, "starts_tried": 14}, {"distance_Å": 1.3, "screening": 0.00362, "electrons": "36 σ, 40 π, 13 δ", "spin": 1, "S²": 0.75, "highest_filled_level_eV": -2.36, "dipole_D": -5.54, "next_configuration_eV": 0.04, "starts_tried": 17}, {"distance_Å": 1.4, "screening": 0.0027, "electrons": "37 σ, 40 π, 12 δ", "spin": 1, "S²": 0.75, "highest_filled_level_eV": -3.32, "dipole_D": -1.91, "next_configuration_eV": 0.47, "starts_tried": 14}, {"distance_Å": 1.5, "screening": 0.002, "electrons": "37 σ, 40 π, 12 δ", "spin": 1, "S²": 0.75, "highest_filled_level_eV": -3.32, "dipole_D": -1.97, "next_configuration_eV": 0.9, "starts_tried": 13}, {"distance_Å": 1.6, "screening": 0.00147, "electrons": "37 σ, 40 π, 12 δ", "spin": 1, "S²": 0.75, "highest_filled_level_eV": -3.32, "dipole_D": -1.9, "starts_tried": 10}, {"distance_Å": 1.8, "screening": 0.000788, "electrons": "37 σ, 40 π, 12 δ", "spin": 1, "S²": 0.75, "highest_filled_level_eV": -3.38, "dipole_D": -2.03, "starts_tried": 13}, {"distance_Å": 2.0, "screening": 0.000387, "electrons": "37 σ, 40 π, 12 δ", "spin": 1, "S²": 0.76, "highest_filled_level_eV": -3.6, "dipole_D": -4.43, "starts_tried": 14}, {"distance_Å": 2.2, "screening": 0.000148, "electrons": "37 σ, 40 π, 12 δ", "spin": 1, "S²": 0.76, "highest_filled_level_eV": -3.96, "dipole_D": -6.8, "next_configuration_eV": 0.91, "starts_tried": 14}, {"distance_Å": 2.4, "screening": 1.51e-05, "electrons": "37 σ, 40 π, 12 δ", "spin": 1, "S²": 0.76, "highest_filled_level_eV": -3.58, "dipole_D": -8.61, "next_configuration_eV": 0.24, "starts_tried": 18}, {"distance_Å": 2.6, "screening": -7.04e-05, "electrons": "38 σ, 39 π, 12 δ", "spin": 1, "S²": 0.86, "highest_filled_level_eV": -3.7, "dipole_D": -7.27, "spin_in_other_methods": {"Hartree–Fock": 3}, "next_configuration_eV": 0.25, "starts_tried": 19}, {"distance_Å": 2.8, "screening": -0.000123, "electrons": "38 σ, 39 π, 12 δ", "spin": 1, "S²": 0.92, "highest_filled_level_eV": -3.5, "dipole_D": -7.8, "next_configuration_eV": 0.5, "starts_tried": 14}]}, "convergence_with_the_basis": [{"distance_Å": 0.5, "r²SCAN_eV": {"double_zeta": 2835.9, "triple_zeta": 2809.2, "quadruple_zeta": 2800.9}, "triple_over_quadruple_in_%": 0.3}, {"distance_Å": 1.0, "r²SCAN_eV": {"double_zeta": 243.4, "triple_zeta": 241.3, "quadruple_zeta": 240.5}, "triple_over_quadruple_in_%": 0.3}, {"distance_Å": 1.6, "r²SCAN_eV": {"double_zeta": 25.91, "triple_zeta": 25.68, "quadruple_zeta": 25.52}, "triple_over_quadruple_in_%": 0.6}, {"distance_Å": 2.2, "r²SCAN_eV": {"double_zeta": 1.966, "triple_zeta": 1.883, "quadruple_zeta": 1.835}, "triple_over_quadruple_in_%": 2.6}], "against_VASP": {"about": "How close VASP's PAW files can come. These are other runs than those above: r²SCAN without spin and with Fermi smearing of 0.3 eV, for the pair and its atoms, so that both codes treat spin and occupations alike. The values are free energies. VASP had its PBE-made files, a cubic box of 11 Å and the stated cutoff. Its error is against PySCF with all electrons, and includes those of its frozen cores, its overlapping spheres, its cutoff and its box, and that of PySCF's basis. The box's reached 3.5% in tests with Cs, at 3 eV. VASP's error is given as a percentage only where the all-electron repulsion is over 3 eV. A null is a run that didn't converge or finish, as VASP's may not where its spheres overlap far.", "values": [{"distance_Å": 1.0, "all_electrons_eV": 240.5, "VASP_eV": {"Sr_sv and Sb at 400 eV": 134.0, "Sr_sv_GW and Sb_sv_GW at 900 eV": 298.5}, "error_in_%": {"Sr_sv and Sb at 400 eV": -44.3, "Sr_sv_GW and Sb_sv_GW at 900 eV": 24.2}}, {"distance_Å": 1.1, "all_electrons_eV": 161.9, "VASP_eV": {"Sr_sv and Sb at 400 eV": 102.3, "Sr_sv_GW and Sb_sv_GW at 900 eV": 196.8}, "error_in_%": {"Sr_sv and Sb at 400 eV": -36.8, "Sr_sv_GW and Sb_sv_GW at 900 eV": 21.5}}, {"distance_Å": 1.2, "all_electrons_eV": 111.1, "VASP_eV": {"Sr_sv and Sb at 400 eV": 80.97, "Sr_sv_GW and Sb_sv_GW at 900 eV": 128.2}, "error_in_%": {"Sr_sv and Sb at 400 eV": -27.1, "Sr_sv_GW and Sb_sv_GW at 900 eV": 15.4}}, {"distance_Å": 1.3, "all_electrons_eV": 76.66, "VASP_eV": {"Sr_sv and Sb at 400 eV": 64.44, "Sr_sv_GW and Sb_sv_GW at 900 eV": 83.6}, "error_in_%": {"Sr_sv and Sb at 400 eV": -15.9, "Sr_sv_GW and Sb_sv_GW at 900 eV": 9.0}}, {"distance_Å": 1.4, "all_electrons_eV": 52.84, "VASP_eV": {"Sr_sv and Sb at 400 eV": 49.58, "Sr_sv_GW and Sb_sv_GW at 900 eV": 55.13}, "error_in_%": {"Sr_sv and Sb at 400 eV": -6.2, "Sr_sv_GW and Sb_sv_GW at 900 eV": 4.3}}, {"distance_Å": 1.5, "all_electrons_eV": 36.3, "VASP_eV": {"Sr_sv and Sb at 400 eV": 36.4, "Sr_sv_GW and Sb_sv_GW at 900 eV": 36.82}, "error_in_%": {"Sr_sv and Sb at 400 eV": 0.3, "Sr_sv_GW and Sb_sv_GW at 900 eV": 1.4}}, {"distance_Å": 1.6, "all_electrons_eV": 24.85, "VASP_eV": {"Sr_sv and Sb at 400 eV": 25.77, "Sr_sv_GW and Sb_sv_GW at 900 eV": 24.85}, "error_in_%": {"Sr_sv and Sb at 400 eV": 3.7, "Sr_sv_GW and Sb_sv_GW at 900 eV": 0.0}}, {"distance_Å": 1.8, "all_electrons_eV": 11.39, "VASP_eV": {"Sr_sv and Sb at 400 eV": 12.03, "Sr_sv_GW and Sb_sv_GW at 900 eV": 11.34}, "error_in_%": {"Sr_sv and Sb at 400 eV": 5.6, "Sr_sv_GW and Sb_sv_GW at 900 eV": -0.4}}, {"distance_Å": 2.0, "all_electrons_eV": 4.612, "VASP_eV": {"Sr_sv and Sb at 400 eV": 4.861, "Sr_sv_GW and Sb_sv_GW at 900 eV": 4.622}, "error_in_%": {"Sr_sv and Sb at 400 eV": 5.4, "Sr_sv_GW and Sb_sv_GW at 900 eV": 0.2}}, {"distance_Å": 2.2, "all_electrons_eV": 1.056, "VASP_eV": {"Sr_sv and Sb at 400 eV": 1.149, "Sr_sv_GW and Sb_sv_GW at 900 eV": 1.085}}, {"distance_Å": 2.4, "all_electrons_eV": -0.86, "VASP_eV": {"Sr_sv and Sb at 400 eV": -0.8, "Sr_sv_GW and Sb_sv_GW at 900 eV": -0.82}}]}, "notes_on_the_results": {"doubts": ["At 2.8 Å a coupled-cluster amplitude is over 0.25, so one determinant describes the pair poorly, and MP2 and CCSD(T) are less sure there."]}, "run_times": ["a free atom's levels in PySCF, in r²SCAN and then Hartree–Fock, to choose its frozen core, 2 runs (1 atoms): 3 to 17 s each on 16 vCPUs (AMD EPYC).", "all-electron runs of a free atom in PySCF: a search of its configurations in r²SCAN, and then LDA, PBE0, ωB97M-V, Hartree–Fock, MP2 and CCSD(T), 2 runs (1 atoms): 34 to 137 s each on 16 vCPUs (AMD EPYC).", "all-electron runs of the pair at each distance in PySCF: a search of its configurations in r²SCAN, and then LDA, PBE0, ωB97M-V, Hartree–Fock, MP2 and CCSD(T) (2 atoms): 6,062 s on 32 vCPUs (Intel Xeon).", "a search of the pair's configurations, in all-electron Hartree–Fock in PySCF (2 atoms): 4,134 s on 16 vCPUs (Intel Xeon).", "all-electron r²SCAN single points without spin in PySCF, of the pair and its atoms (2 atoms): 182 s on 16 vCPUs (Intel Xeon)."]}